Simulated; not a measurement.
{"formula": "CaLaPt8Ga2", "space_group": "P6/mmm", "property": "electric field gradients and quadrupole couplings", "method": {"name": "r²SCAN", "program": "dft", "known_error": "These runs use's own PAW data, which differ from the ground state's."}, "notes": ["The gradients are for atoms at rest. Vzz is the tensor's principal value of largest size. A coupling is the size of eQVzz/h, for the isotope's tabulated quadrupole moment Q (Stone, IAEA, INDC(NDS)-0833, 2021). A site's number counts its element's sites in the structure's order.", "Spin–orbit coupling is left out, which can move the gradients at and beside Pt. In our tests it moved some heavy elements' by next to nothing, and Bi's in Bi₂Se₃ by over half."], "caution": "Some of these results are doubtful; see the notes after them.", "values": {"sites": {"Ca": {"Vzz_1e21_V_per_m2": 0.53, "asymmetry": 0.0, "isotope": "43Ca", "quadrupole_coupling_size_MHz": 0.523, "highest_NQR_line_MHz": 0.112}, "La": {"Vzz_1e21_V_per_m2": 12.7, "asymmetry": 0.0, "isotope": "139La", "quadrupole_coupling_size_MHz": 63.1, "highest_NQR_line_MHz": 13.5}, "Pt1": {"Vzz_1e21_V_per_m2": -21.9, "asymmetry": 0.0, "Vzz_axis": "along c"}, "Pt2": {"Vzz_1e21_V_per_m2": -21.6, "asymmetry": 0.23, "Vzz_axis": "at right angles to c"}, "Ga": {"Vzz_1e21_V_per_m2": -10.5, "asymmetry": 0.0, "isotope": "69Ga", "quadrupole_coupling_size_MHz": 43.3, "highest_NQR_line_MHz": 21.7}}}, "structure": {"cell": {"a": 5.497, "c": 8.367}, "sites": [["Ca", "1a", 0, 0, 0], ["La", "1b", 0, 0, 0.5], ["Pt", "2d", "1/3", "2/3", 0.5], ["Pt", "6i", 0.5, 0, 0.2332], ["Ga", "2c", "1/3", "2/3", 0]], "relaxed_in": "r²SCAN", "starting_structure": "a guess, made by putting other elements into another crystal's structure, and relaxing or resizing it with learned potentials"}, "ground_state": {"method": "r²SCAN", "program": "dft", "energy_above_hull_meV_per_atom": 3, "magnetic_order": "none"}, "notes_on_the_results": {"notes": ["By Löwdin's projections in the DFT code, Pt1's d orbitals hold 9.05 electrons, and dxy + dx²−y² − (dxz + dyz)/2 − dz² is +0.14, with z along the axis of Vzz; Pt2's d orbitals hold 9.01 electrons, and dxy + dx²−y² − (dxz + dyz)/2 − dz² is +0.13, with z along the axis of Vzz. These counts move charge from anions to cations, so they compare only between sites with like neighbours, and to about 0.03 electron. A positive imbalance makes Vzz more positive, but uneven p orbitals, which aren't counted, often outweigh it.", "The gradient at Pt1 and Pt2 is what is left of large parts that cancel.", "At Ca, La and Ga, a coarser mesh of k-points may change the gradient by up to a quarter, or by 0.04 × 10²¹ V/m² where it is small.", "We haven't compared a gradient at Pt1 and Pt2 with measurement, so the known error doesn't cover it."]}, "run_times": {"this_property": ["r²SCAN single point with electric field gradients (12 atoms, 1,152 k-points): 41 s on 4 vCPUs (Intel Xeon).", "r²SCAN single point with electric field gradients on a coarser k-mesh as a check (12 atoms, 486 k-points): 33 s on 4 vCPUs (Intel Xeon).", "r²SCAN single point (12 atoms, 486 k-points): 32 s on 4 vCPUs (AMD EPYC).", "Together these used 7.1 vCPU-minutes."]}}